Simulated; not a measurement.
{"formula": "BaMgZnAl2", "space_group": "Imm2", "property": "relaxed structure and formation energy", "method": {"name": "r²SCAN", "program": "dft", "known_error": "On alloys and other crystals with few anions or none in our tests, it missed measured formation enthalpies by 0.05 eV per atom and volumes by 1.5% on average. Its competing phases and elements may have used any of our builds. Put on one zero, their energies agreed within 0.13 meV per atom in nine of ten, but about one magnetic run in fifty ended in another state."}, "notes": ["A learned potential took the relaxation's first steps, and DFT finished it. No distortion of lower symmetry was looked for, except any that an order of spins or orbitals brings, so the crystal may be unstable against one.", "The hull is built from a list of measured and predicted phases of these elements, in the same method. Most of those were relaxed by a learned potential and then loosely by DFT, which in a few left the potential's cell as it was.", "The states at the Fermi level are averaged over about 0.1 eV.", "A label such as Al1 counts that element's sites, in the structure's order.", "Our list of phases has no other structure of this formula, so none was compared."], "structure": {"cell": {"a": 4.529, "b": 4.631, "c": 11.695}, "sites": [["Ba", "2a", 0, 0, 0], ["Mg", "2b", 0, 0.5, 0.2472], ["Zn", "2a", 0, 0, 0.6135], ["Al", "2a", 0, 0, 0.384], ["Al", "2b", 0, 0.5, 0.747]], "relaxed_in": "r²SCAN", "before_relaxation": {"source": "a calculated one from the Alexandria database", "space_group": "Imm2", "cell": {"a": 4.545, "b": 4.685, "c": 11.659}, "sites": [["Ba", "2a", 0, 0, 0], ["Mg", "2b", 0, 0.5, 0.2488], ["Zn", "2a", 0, 0, 0.6135], ["Al", "2a", 0, 0, 0.3837], ["Al", "2b", 0, 0.5, 0.7476]]}}, "values": {"formation_energy_eV_per_atom": -0.225, "energy_above_hull_meV_per_atom": 18, "cohesive_energy_eV_per_atom": 2.71, "band_gap_eV": 0.0, "states_at_fermi_level_per_eV_per_atom": 0.42, "unenhanced_sommerfeld_coefficient_mJ_per_K2_per_mol_of_atoms": 0.98, "density_g_per_cm3": 3.8, "volume_Å3_per_atom": 24.53, "magnetic_order": "none", "dimensions_of_bonding": 3, "is_polar": true, "nearest_neighbours_Å": {"Zn–Al": 2.68, "Mg–Zn": 2.75, "Al–Al": 2.77, "Ba–Zn": 3.5}, "neighbours": {"Ba": "4 Zn at 3.50 Å, 8 Al (4 at 3.51, 2 at 3.67 and 2 at 3.76 Å) and 4 Mg (2 at 3.70 and 2 at 3.72 Å)", "Mg": "2 Zn at 2.75 Å, 6 Al (2 at 2.81 and 4 at 3.24 Å) and 4 Ba (2 at 3.70 and 2 at 3.72 Å) [distorted cuboctahedron]", "Zn": "3 Al (1 at 2.68 and 2 at 2.79 Å), 2 Mg at 2.75 Å and 4 Ba at 3.50 Å", "Al1": "1 Zn at 2.68 Å, 2 Al at 2.77 Å, 2 Mg at 2.81 Å and 4 Ba at 3.51 Å", "Al2": "2 Al at 2.77 Å, 2 Zn at 2.79 Å, 4 Mg at 3.24 Å and 4 Ba (2 at 3.67 and 2 at 3.76 Å) [distorted cuboctahedron]"}, "lowest_mixture_of_other_formulas": [{"formula": "BaZnAl3", "space_group": "I4mm", "share_of_atoms": 0.501, "formation_energy_eV_per_atom": -0.29, "structure_is_by_analogy": true}, {"formula": "BaMg9Zn2", "space_group": "I4_1/amd", "share_of_atoms": 0.267, "formation_energy_eV_per_atom": -0.113, "structure_is_from": "Alexandria"}, {"formula": "Ba7Al10", "space_group": "R-3m", "share_of_atoms": 0.159, "formation_energy_eV_per_atom": -0.299, "structure_is_from": "the Materials Project"}, {"formula": "Ba2Zn9Al", "space_group": "C2", "share_of_atoms": 0.074, "formation_energy_eV_per_atom": -0.272, "structure_is_from": "our own calculations"}], "energy_above_that_mixture_meV_per_atom": 18}, "notes_on_the_results": {"notes": ["The formation energy is relative to bcc Ba, hcp Mg, hcp Zn and fcc Al.", "No moments survive from a start with parallel spins. The first, coarse run had moments, which died in the relaxation."]}, "run_times": {"relaxation_and_ground_state": ["The learned potential PET-MAD, first guess at the structure, which DFT may not use (5 atoms): 11 s on 4 vCPUs (AMD EPYC).", "r²SCAN single point, 4 runs (5 atoms): from 7 s (243 k-points, light settings) to 15 s (864 k-points) on 4 vCPUs (AMD EPYC), summing to 41 s.", "r²SCAN relaxation (5 atoms, 320 k-points, spin-polarised, 5 steps): 15 s on 16 vCPUs (AMD EPYC).", "r²SCAN single point with band energies (5 atoms, 432 k-points, bands at 258 k-points): 21 s on 4 vCPUs (AMD EPYC).", "Together these used 8.9 vCPU-minutes."]}}